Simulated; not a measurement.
{"formula": "Mg3Cu2Ga9", "space_group": "Immm", "property": "electric field gradients and quadrupole couplings", "method": {"name": "r²SCAN", "program": "dft", "known_error": "In our tests on 74 crystals, 83 quadrupole couplings of various elements lay typically 10% from the measured ones, and within 25% four times in five, though small ones can be far off."}, "notes": ["The gradients are for atoms at rest. Vzz is the tensor's principal value of largest size. A coupling is the size of eQVzz/h, for the isotope's tabulated quadrupole moment Q (Stone, IAEA, INDC(NDS)-0833, 2021). A site's number counts its element's sites in the structure's order."], "caution": "Some of these results are doubtful; see the notes after them.", "structure": {"cell": {"a": 4.056, "b": 9.829, "c": 11.807}, "sites": [["Mg", "2a", 0, 0, 0], ["Mg", "4i", 0, 0, 0.3087], ["Cu", "4h", 0, 0.1869, 0.5], ["Ga", "2d", 0.5, 0, 0.5], ["Ga", "8l", 0, 0.2888, 0.1372], ["Ga", "8l", 0, 0.3719, 0.3479]], "relaxed_in": "r²SCAN", "starting_structure": "a calculated one from the Alexandria database"}, "values": {"sites": {"Mg1": {"Vzz_1e21_V_per_m2": 0.76, "asymmetry": 0.08, "isotope": "25Mg", "quadrupole_coupling_size_MHz": 3.67, "highest_NQR_line_MHz": 1.1}, "Mg2": {"Vzz_1e21_V_per_m2": 0.34, "asymmetry": 0.73, "isotope": "25Mg", "quadrupole_coupling_size_MHz": 1.63, "highest_NQR_line_MHz": 0.451}, "Cu": {"Vzz_1e21_V_per_m2": 1.1, "asymmetry": 0.34, "Vzz_axis": "along b", "isotope": "63Cu", "quadrupole_coupling_size_MHz": 5.83, "highest_NQR_line_MHz": 2.97}, "Ga1": {"Vzz_1e21_V_per_m2": 1.49, "asymmetry": 0.45, "isotope": "69Ga", "quadrupole_coupling_size_MHz": 6.16, "highest_NQR_line_MHz": 3.18}, "Ga2": {"Vzz_1e21_V_per_m2": 3.3, "asymmetry": 0.48, "isotope": "69Ga", "quadrupole_coupling_size_MHz": 13.6, "highest_NQR_line_MHz": 7.08}, "Ga3": {"Vzz_1e21_V_per_m2": -1.19, "asymmetry": 0.61, "isotope": "69Ga", "quadrupole_coupling_size_MHz": 4.91, "highest_NQR_line_MHz": 2.6}}}, "ground_state": {"method": "r²SCAN", "program": "dft", "energy_above_hull_meV_per_atom": 48, "magnetic_order": "none"}, "notes_on_the_results": {"notes": ["At Cu, a coarser mesh of k-points changes the gradient by 17%.", "By Löwdin's projections, Cu's d orbitals hold 9.72 electrons, and dxy + dx²−y² − (dxz + dyz)/2 − dz² is −0.02, with z along the axis of Vzz. These counts move charge from anions to cations, so they compare only between sites with like neighbours, and to about 0.03 electron. A positive imbalance makes Vzz more positive, but uneven p orbitals, which aren't counted, often outweigh it.", "At Mg1, Mg2, Ga1, Ga2 and Ga3, a coarser mesh of k-points may change the gradient by up to a quarter, or by 0.04 × 10²¹ V/m² where it is small."]}, "run_times": {"this_property": ["r²SCAN single point with electric field gradients, 2 runs (14 atoms): 13 s (375 k-points) and 25 s (864 k-points) on 16 vCPUs (AMD EPYC).", "r²SCAN single point (14 atoms, 375 k-points): 18 s on 16 vCPUs (AMD EPYC).", "Together these used 15 vCPU-minutes."]}}